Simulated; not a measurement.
{"formula": "WOCl4", "space_group": "I4", "property": "relaxed structure and ground state", "method": {"name": "B3LYP", "program": "dft", "in_general": "The crystal is relaxed with density functional theory in a plane-wave PAW code, using B3LYP, a hybrid functional that was fitted to molecules, with a fifth of exact exchange, with spin. DFT starts from a learned potential's guess (PET-MAD or PET-OMat) where that lies near the starting structure, and from the starting structure too where the guess goes far. A few collinear magnetic orders are tried wherever a moment survives, and the relaxation keeps the starting symmetry unless such an order lowers it. All this is at 0 K, for perfectly ordered crystals, without zero-point energy, spin–orbit coupling, a Hubbard U or long-range dispersion forces. Here r²SCAN relaxes each crystal first and searches its magnetic orders. B3LYP then relaxes it again on a coarser k-mesh, and its energy is corrected to the usual mesh by the change that r²SCAN shows between the two. In HSE06, where we tested it, that leaves an error of about 2 meV per atom in an insulator, and up to 20 in a metal. Where both functionals give a crystal no moments and a gap of over 0.15 eV, and r²SCAN shows that the coarser mesh displaces its structure, that is corrected in the same way."}, "caution": "Some of these results are doubtful; see the notes after them.", "structure": {"cell": {"a": 11.794, "c": 4.068}, "sites": [["W", "2a", 0, 0, 0], ["O", "2a", 0, 0, 0.4203], ["Cl", "8c", 0.0128, 0.8073, 0.9125]], "relaxed_in": "B3LYP", "starting_structure": "a measured one from the Crystallography Open Database", "before_relaxation": {"space_group": "I4", "cell": {"a": 8.48, "c": 3.995}, "sites": [["W", "2a", 0, 0, 0], ["O", "2a", 0, 0, 0.455], ["Cl", "8c", 0.0669, 0.7416, 0.9211]]}}, "values": {"volume_Å3_per_atom": 47.15, "density_g_per_cm3": 2.01, "formation_energy_eV_per_atom": -1.32, "band_gap_eV": 3.39, "least_direct_gap_eV": 3.44, "magnetic_order": "none"}, "measured": ["Measured at an unlisted temperature: a = 8.480 Å and c = 3.995 Å (Hess and Hartung, Zeitschrift für anorganische und allgemeine Chemie 344, 157, 1966; COD 1537407). The relaxed volume is 97.0% larger. In the measured cell, the relaxed fractional coordinates put every atom within 0.73 Å of its measured place."], "notes_on_the_results": {"notes": ["Relaxed WOCl₄: space group I4, 6 atoms in the primitive cell, 47.15 Å³ per atom, 2.01 g/cm³", "Neighbours: W has 2 O at 1.71 and 2.36 Å and 4 Cl at 2.30 Å [WO₂Cl₄ octahedron, uneven bonds, angles 81 to 99°]. O has 2 W at 1.71 and 2.36 Å (180° apart). Cl has 1 W at 2.30 Å.", "The strongest bonds, judged by their lengths, form chains, and the shortest contact between those is Cl–Cl at 5.52 Å.", "Formation energy: −1.320 eV per atom, from bcc W (space group Im-3m), O₂ molecules and Cl₂ molecules.", "Magnetism: no moments.", "r²SCAN had relaxed the crystal to 25.24 Å³ per atom.", "Band gap (B3LYP): 3.39 eV, indirect, from the zone-boundary point k = (0.5, 0, 0.5) to Γ. The least direct gap is 3.44 eV, at Γ. On this structure r²SCAN's gap is 2.25 eV, and its least direct gap is 2.29 eV. Here k is in the reciprocal axes of the conventional cell."], "on_the_method": {"caveats": ["Its layers, chains or molecules are all but unbound in this functional, so its volume probably depends on where the relaxation stopped."]}}, "run_times": {"this_calculation": ["r²SCAN single point, 3 runs (6 atoms): from 3 s (24 k-points) to 10 s (81 k-points, spin-polarised) on 4 vCPUs (AMD EPYC), summing to 19 s.", "r²SCAN relaxation (6 atoms, 81 k-points, 10 steps): 38 s on 4 vCPUs (Intel Xeon).", "r²SCAN relaxation (6 atoms, 320 k-points, 2 steps): 4 s on 16 vCPUs (AMD EPYC).", "B3LYP relaxation, 2 runs (6 atoms): 44 s (24 k-points, 2 steps) and 16 min (45 k-points, 41 steps) on 16 vCPUs.", "r²SCAN single point with band energies, 2 runs (6 atoms, 48 k-points): 9 s (bands at 48 k-points) and 9 s (bands at 39 k-points) on 4 vCPUs (AMD EPYC).", "B3LYP single point with band energies (6 atoms, 40 k-points, bands at 2 k-points): 32 s on 16 vCPUs (AMD EPYC).", "Together these used 4.8 vCPU-hours."]}}